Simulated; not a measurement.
{"formula": "K2LiAlP2", "space_group": "Ibam", "property": "point defect", "of": {"defect": "Al on Li's site"}, "method": {"name": "DD-RSH-CAM supercell at one k-point, with the atoms held where r²SCAN left them after a search in PBEsol, and corrected for its size", "program": "VASP 6.6.1, with our DFT code for the band gap and the permittivities, and pydefect 0.10.1 for the correction"}, "notes": ["Charges from +2 to −2 were calculated, in a supercell of 60 atoms whose images lie 12.1 Å apart. There, at one mean-value k-point, away from Γ, VASP relaxed 18 defect structures with PBEsol, and then, with r²SCAN, the best at each charge that the defect held. A relaxation stops, often at its first step in the second functional, once it is predicted to gain under 4 meV more in the first or 8 meV in the second, and that gain is counted. One that runs out of steps may have up to 50 meV left. The size correction (after Kumagai and Oba) uses a static permittivity of 8.3 to 11.1 by axis.", "The remaining notes are on the crystal's structure and ground state.", "The gap in r²SCAN is typically 20 to 30% too narrow, by our tests."], "caution": "Some of these results are doubtful; see the notes after them.", "structure": {"cell": {"a": 6.145, "b": 14.741, "c": 6.092}, "sites": [["K", "8j", 0.2265, 0.1741, 0], ["Li", "4a", 0, 0, 0.25], ["Al", "4b", 0.5, 0, 0.25], ["P", "8j", 0.2207, 0.4114, 0]], "relaxed_in": "r²SCAN", "starting_structure": "a calculated one from the Materials Project"}, "values": {"stable_charges": null, "transition_levels": null}, "ground_state": {"method": "r²SCAN", "program": "our DFT code", "energy_above_hull_meV_per_atom": 0, "magnetic_order": "none"}, "notes_on_the_results": {"notes": ["VASP then ran DD-RSH-CAM on five of the defect's structures and on the perfect cell, with the atoms held. Those are the states that were stable in r²SCAN or might become so, and the hybrid hasn't tested any other charge. The valence-band top is the perfect cell's highest level, moved by r²SCAN's step from its k-point to the true top, and the gap of 3.1 eV is DD-RSH-CAM's by our DFT code. DD-RSH-CAM's share of exact exchange falls from 100% at short range to 19% at long range, which is the inverse of the crystal's electronic permittivity, and is half way between at 0.4 Å.", "Its levels in DD-RSH-CAM aren't settled, since at a charge of −1 a carrier has a wide orbital, which in so small a cell gains up to 0.3 eV too much by exchange with itself.", "Counting from the valence-band top, the study from r²SCAN's energies, in HSE06's gap of 2.6 eV, has (+2/+1) at 1.86 eV; (+1/0) at 2.32 eV. That puts (+2/+1) 0.79 eV and (+1/0) 0.32 eV below HSE06's conduction-band bottom.", "These further numbers aren't settled. By DD-RSH-CAM's own states, at +2, +1, 0, −1 and −2, (+2/+1) lies 1.00 eV below the conduction-band bottom, (+1/0) lies 0.70 eV below the conduction-band bottom and (0/−1) lies 0.12 eV below the conduction-band bottom. The energy of so spread an electron depends on the cell. At its one k-point, the perfect crystal's lowest empty level lies 0.27 eV above the conduction-band bottom, and the electron gains up to 0.30 eV by exchange with itself."], "on_the_method": {"known_error": "This sort of defect wasn't checked systematically, but donors' levels deeper than 0.1 eV were 0.4 eV from measured ones on average, and anion vacancies' 0.2 eV."}}, "run_times": {"this_property": ["Our DFT code, r²SCAN DFPT permittivity and Born charges with their ground state (12 atoms, 64 k-points, further k-points of its own for the field's response): 10 s on 16 vCPUs (AMD EPYC).", "Our DFT code, RPA@r²SCAN dielectric matrix at one q-point with its ground state (12 atoms, 4 k-points, 1,151 empty bands, 150 eV screening cutoff): 56 s on 16 vCPUs (Intel Xeon).", "Our DFT code, DD-RSH-CAM single point (12 atoms, 32 k-points): 65 s on 16 vCPUs (Intel Xeon).", "Our DFT code, DD-RSH-CAM's screened stand-in single point with band energies (12 atoms, 32 k-points, bands at 8 k-points): 1.7 min on 16 vCPUs (Intel Xeon).", "Our DFT code, r²SCAN single point (12 atoms, 32 k-points): 4 s on 4 vCPUs (AMD EPYC).", "Our DFT code, HSE06 single point with band energies (12 atoms, 32 k-points, bands at 8 k-points): 2.7 min on 16 vCPUs (Intel Xeon).", "Our DFT code, r²SCAN single point with band energies (12 atoms, 64 k-points, bands at 4 k-points): 10 s on 4 vCPUs (Intel Xeon).", "Our DFT code, r²SCAN DFPT Γ-point phonons, permittivity and Born charges with their ground state (12 atoms, 64 k-points, further k-points of its own for the field's response): 33 s on 4 vCPUs (AMD EPYC).", "pydefect, finite-size charge corrections, 20 runs: 1 to 4 s each on 4 vCPUs (AMD EPYC), summing to 50 s.", "Its runs, timed or not, include those on the perfect crystal, and the semilocal search for the defect's structures."]}}